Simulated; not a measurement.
{"material": "amorphous InGaZnO₄", "defect": "Si in place of O", "method": "These results are calculated by density functional theory, in the hybrid HSE06 unless a key names another functional. The film is modelled by 6 periodic cells, with no surface, which were chosen from 8 for a low energy and a wide gap. First the learned potential PET-MAD-S 1.6 quenched them from the melt at about 60 K/ps, with springs to keep hot anions from pairing. r²SCAN then aged each by keeping whichever of over 100 local disturbances lowered it, and r²SCAN+rVV10 relaxed it to zero stress. Plain r²SCAN then relaxed its atoms once more. Each site is a random O atom of a cell. The film only relaxes about the defect, and isn't melted or annealed with it, so an impurity that was there during growth may be bonded otherwise. Our plane-wave PAW DFT code relaxed each charge at fixed volume and spin, first in r²SCAN (500 eV) from distorted starts and from the neighbouring charges' structures, and then in HSE06 (450 eV) from the best of those, at the k-point (¼, ¼, ¼), with Γ too for the band edges. Spin–orbit coupling and zero-point motion are left out. Charged cells have Kumagai and Oba's correction, and vertical levels that of Gake et al., both in our own code, with the film's dielectric constants from perturbation theory in r²SCAN, at Γ in one to three of its cells. A carrier that is trapped away from the defect gets a point charge of its own, even in a neutral cell. Where such a neutral has one pair and no spin, the defect's point charge is shifted by the dipole of the ions' moves. With a distant carrier the correction is rough, and can be off by more than the error stated below.", "known_error": "In our tests, mostly on vacancies, H and main-group guests in oxides and nitrides, a site's thermodynamic level in HSE06 moved by 0.05 eV in VASP at the same structures (root mean square), by 0.2 in a cell four times as large, and by 0.2 with 60% more starts, which moved a mean of six sites by 0.1. Most hardly moved, and a few by 1 eV or more. Those starts moved HSE06's vertical levels by 0.4 eV, and formation energies in both HSE06 and r²SCAN by 0.2, apart from two sites in Si₃N₄. Where we compared them, HSE06's gaps of such cells lay from about 1.5 eV under measured ones (SiO₂ and AlN) to about 1 over (Nb₂O₅), so whether a level near an edge is in a real film's gap isn't settled.", "check_against_measurements": "In HSE06, eleven vertical levels in amorphous oxides were 0.9 eV from measured absorption, photoemission and detrapping energies (root mean square), which misses our bar of 0.6, though an absorption also has the attraction that these leave out. The error in a change was 1.2 eV, against 2.1 for predicting none. HSE06's thermodynamic levels in two silicate glasses failed against redox potentials in melts: under 80% of pairs were in order, and changes were worse than predicting none. A melt compensates each charge and these cells don't, and the errors follow the defect's charge, by about 1 eV for each unit.", "definitions": "A level is the Fermi level at which two relaxed charges are equal in energy, whatever barrier lies between them. A vertical level keeps the atoms of its first charge, and has no attraction between electron and hole. Each method's edges are its own highest filled and lowest empty levels of the same cell with nothing added. They can be tail states, and they and the film's own traps can lie on the miscoordinated atoms that a fast quench leaves. U is the level at which a charge gains an electron less that at which it loses one. It is given only at sites where every carrier is on or beside the defect, so its mean needn't be the difference of the mean levels. A carrier counts as spread if under about half of it lies in a sphere of 15 atoms' volume. So small a cell can't hold a shallow, hydrogen-like state. A state with no unpaired electron is spin-restricted. Each method has its own state of each charge, which is the lowest that it found before any correction, except that one with a spread carrier has to be 0.7 eV lower to count, and one with a carrier trapped elsewhere 0.5 eV. Charges that weren't tried can be lower, as the film itself can trap further carriers. A bond is any contact within 0.45 Å of the covalent radii's sum that no third atom bridges at over 80°. But two cations, or two anions, that have two N or O neighbours in common count as bonded only if they share a filled orbital near the gap. Formation energies have the Fermi level at the method's own valence edge, and exchange atoms with Si and O₂ molecules. They leave out what the glass itself gained, where undoing the defect shows a gain.", "charges_tried": ["+2", "+1", "0", "−1", "−2"], "sites": 6, "levels": [{"charges": "+2/+1", "above_valence_edge_in_hse06_ev": null, "below_conduction_edge_in_hse06_ev": null, "above_valence_edge_by_site_in_hse06_ev": [null, null, null, null, 3.04, null], "notes_on_hse06": ["At 3 of the 6 sites there is no value, as a carrier is spread over the cell at charge +1.", "At 1 of the 6 sites there is no value, as a carrier is spread over the cell at charge +2 and +1.", "At 1 of the 6 sites charge +2 is the lowest of those tried in some or all of the gap, with a spread electron, so the defect probably ionises further. That state's energy and range are rough.", "At 1 of the 6 sites there is no value, as our model of point charges can't reliably place the carriers of charge +2.", "At 1 of the 6 sites it lies above the conduction edge, so charge +1 is at best metastable.", "At 1 of the 6 sites a carrier lies mainly on the film's atoms beyond the defect's first neighbours at charge +1, in a trap that the film has anyway or that the defect made."]}, {"charges": "+1/0", "above_valence_edge_in_hse06_ev": {"mean": 2.72, "standard_deviation": 0.57, "sites": 2}, "below_conduction_edge_in_hse06_ev": {"mean": -0.07, "standard_deviation": 0.37, "sites": 2}, "above_valence_edge_by_site_in_hse06_ev": [null, null, null, 3.12, 2.32, null], "notes_on_hse06": ["At 2 of the 6 sites there is no value, as a carrier is spread over the cell at charge +1 and 0.", "At 2 of the 6 sites there is no value, as a carrier is spread over the cell at charge +1.", "At 2 of the 6 sites a carrier lies mainly on the film's atoms beyond the defect's first neighbours at charge +1 and 0, in a trap that the film has anyway or that the defect made.", "At 1 of the 6 sites it lies above the conduction edge, so charge 0 is at best metastable.", "At 1 of the 6 sites neither charge is the lowest anywhere in the gap."]}, {"charges": "0/−1", "above_valence_edge_in_hse06_ev": {"mean": 3.72, "sites": 1}, "below_conduction_edge_in_hse06_ev": {"mean": -1.02, "sites": 1}, "above_valence_edge_by_site_in_hse06_ev": [null, null, 3.72, null, null, null], "notes_on_hse06": ["At 3 of the 6 sites there is no value, as a carrier is spread over the cell at charge −1.", "At 2 of the 6 sites there is no value, as a carrier is spread over the cell at charge 0 and −1.", "At 1 of the 6 sites it lies above the conduction edge, so charge −1 is at best metastable."]}, {"charges": "−1/−2", "above_valence_edge_in_hse06_ev": {"mean": 2.73, "sites": 1}, "below_conduction_edge_in_hse06_ev": {"mean": -0.03, "sites": 1}, "above_valence_edge_by_site_in_hse06_ev": [null, null, 2.73, null, null, null], "above_valence_edge_in_r2scan_ev": {"mean": 1.93, "sites": 1}, "notes_on_hse06": ["At 4 of the 6 sites there is no value, as a carrier is spread over the cell at charge −1 and −2.", "At 1 of the 6 sites it lies above the conduction edge, so charge −2 is at best metastable.", "At 1 of the 6 sites there is no value, as a carrier is spread over the cell at charge −1."]}, {"charges": "+2/0", "above_valence_edge_in_hse06_ev": null, "below_conduction_edge_in_hse06_ev": null, "above_valence_edge_by_site_in_hse06_ev": [null, null, 3.24, null, 2.68, null], "above_valence_edge_where_all_carriers_are_on_or_beside_the_defect_in_hse06_ev": {"mean": 3.24, "sites": 1}, "above_valence_edge_in_r2scan_ev": null, "notes_on_hse06": ["At 2 of the 6 sites it lies above the conduction edge, so charge 0 is at best metastable.", "At 1 of the 6 sites there is no value, as a carrier is spread over the cell at charge +2 and 0.", "At 1 of the 6 sites charge +2 is the lowest of those tried in some or all of the gap, with a spread electron, so the defect probably ionises further. That state's energy and range are rough.", "At 1 of the 6 sites there is no value, as a carrier is spread over the cell at charge 0.", "At 1 of the 6 sites there is no value, as our model of point charges can't reliably place the carriers of charge +2.", "At 1 of the 6 sites a carrier lies mainly on the film's atoms beyond the defect's first neighbours at charge 0, in a trap that the film has anyway or that the defect made.", "At 1 of the 6 sites there is no value, as our model of point charges can't reliably place the carriers of charge 0."]}, {"charges": "0/−2", "above_valence_edge_in_hse06_ev": null, "below_conduction_edge_in_hse06_ev": null, "above_valence_edge_by_site_in_hse06_ev": [null, null, 3.22, null, null, null], "notes_on_hse06": ["At 2 of the 6 sites there is no value, as a carrier is spread over the cell at charge 0 and −2.", "At 2 of the 6 sites there is no value, as a carrier is spread over the cell at charge −2.", "At 1 of the 6 sites it lies above the conduction edge, so charge −2 is at best metastable.", "At 1 of the 6 sites there is no value, as our model of point charges can't reliably place the carriers of charge 0 and −2."]}], "vertical_levels": [{"from_charge": "0", "to_charge": "+1", "above_valence_edge_in_hse06_ev": {"mean": 1.58, "sites": 1}, "below_conduction_edge_in_hse06_ev": {"mean": 1.12, "sites": 1}, "above_valence_edge_by_site_in_hse06_ev": [null, null, 1.58, null, null, null], "notes_on_hse06": ["At 5 of the 6 sites there is no value, as a carrier lay away from the defect, the orbital nearest the gap wasn't the defect's, the changed state wasn't found on it, a calculation failed, or a relaxed state is in doubt. Any mean leaves such sites out."]}, {"from_charge": "−1", "to_charge": "0", "above_valence_edge_in_hse06_ev": {"mean": 1.48, "sites": 1}, "below_conduction_edge_in_hse06_ev": {"mean": 1.22, "sites": 1}, "above_valence_edge_by_site_in_hse06_ev": [null, null, 1.48, null, null, null], "notes_on_hse06": ["At 5 of the 6 sites there is no value, as a carrier lay away from the defect, the orbital nearest the gap wasn't the defect's, the changed state wasn't found on it, a calculation failed, or a relaxed state is in doubt. Any mean leaves such sites out."]}, {"from_charge": "−1", "to_charge": "−2", "above_valence_edge_in_hse06_ev": {"mean": 3.47, "sites": 1}, "below_conduction_edge_in_hse06_ev": {"mean": -0.77, "sites": 1}, "above_valence_edge_by_site_in_hse06_ev": [null, null, 3.47, null, null, null], "notes_on_hse06": ["At 5 of the 6 sites there is no value, as a carrier lay away from the defect, the orbital nearest the gap wasn't the defect's, the changed state wasn't found on it, a calculation failed, or a relaxed state is in doubt. Any mean leaves such sites out.", "At 1 of the 6 sites it lies within the conduction band."]}, {"from_charge": "−2", "to_charge": "−1", "above_valence_edge_in_hse06_ev": {"mean": 1.97, "sites": 1}, "below_conduction_edge_in_hse06_ev": {"mean": 0.74, "sites": 1}, "above_valence_edge_by_site_in_hse06_ev": [null, null, 1.97, null, null, null], "notes_on_hse06": ["At 5 of the 6 sites there is no value, as a carrier lay away from the defect, the orbital nearest the gap wasn't the defect's, the changed state wasn't found on it, a calculation failed, or a relaxed state is in doubt. Any mean leaves such sites out."]}], "u_by_charge_in_hse06_ev": {"−1": {"mean": -0.99, "sites": 1}}, "states_in_hse06": [{"charge": "+2", "sites_by_where_its_carriers_lie": {"some trapped elsewhere in the film": 3, "on or beside the defect": 2, "some spread over the cell": 1}, "sites_where_it_is_the_lowest_of_the_charges_tried_somewhere_in_the_gap": 4, "sites_where_the_lowest_charge_is_unknown_as_one_has_no_energy": 2, "sites_by_unpaired_electrons": {"0": 5}, "sites_with_a_new_bond_between_anions": {"O–Si": 5}, "the_guests_spin_and_bonds_are_of": "the 2 of these sites with no carrier elsewhere", "bonds_of_the_added_Si": {"O": {"mean_number": 2.5, "mean_length_angstrom": 1.7}, "Zn": {"mean_number": 1.0, "mean_length_angstrom": 2.34}, "Ga": {"mean_number": 0.5, "mean_length_angstrom": 2.29}}, "formation_energy_in_r2scan_ev": null}, {"charge": "+1", "sites_by_where_its_carriers_lie": {"some spread over the cell": 4, "some trapped elsewhere in the film": 2}, "sites_where_it_is_the_lowest_of_the_charges_tried_somewhere_in_the_gap": 0, "sites_where_the_lowest_charge_is_unknown_as_one_has_no_energy": 2, "sites_by_unpaired_electrons": {"1": 2}, "sites_by_element_with_most_spin": {"In": 1, "Si": 1}, "sites_with_a_new_bond_between_anions": {"O–Si": 2}, "spin_on_the_added_Si_where_the_state_has_unpaired_electrons": {"mean": 0.15, "standard_deviation": 0.2, "sites": 2}, "bonds_of_the_added_Si": {"O": {"mean_number": 2.5, "mean_length_angstrom": 1.64}, "In": {"mean_number": 0.5, "mean_length_angstrom": 2.64}, "Zn": {"mean_number": 0.5, "mean_length_angstrom": 2.39}, "Ga": {"mean_number": 0.5, "mean_length_angstrom": 2.41}}}, {"charge": "0", "sites_by_where_its_carriers_lie": {"some trapped elsewhere in the film": 3, "some spread over the cell": 2, "on or beside the defect": 1}, "sites_where_it_is_the_lowest_of_the_charges_tried_somewhere_in_the_gap": 0, "sites_where_the_lowest_charge_is_unknown_as_one_has_no_energy": 2, "sites_by_unpaired_electrons": {"0": 4}, "sites_with_a_new_bond_between_anions": {"O–Si": 4}, "the_guests_spin_and_bonds_are_of": "the 1 of these sites with no carrier elsewhere", "bonds_of_the_added_Si": {"O": {"mean_number": 1.0, "mean_length_angstrom": 1.68}, "Zn": {"mean_number": 1.0, "mean_length_angstrom": 2.34}, "In": {"mean_number": 1.0, "mean_length_angstrom": 2.56}}, "formation_energy_in_r2scan_ev": {"mean": 3.35, "standard_deviation": 0.55, "sites": 2}}, {"charge": "−1", "sites_by_where_its_carriers_lie": {"some spread over the cell": 5, "on or beside the defect": 1}, "sites_where_it_is_the_lowest_of_the_charges_tried_somewhere_in_the_gap": 0, "sites_where_the_lowest_charge_is_unknown_as_one_has_no_energy": 2, "sites_by_unpaired_electrons": {"1": 1}, "sites_by_element_with_most_spin": {"Si": 1}, "spin_on_the_added_Si_where_the_state_has_unpaired_electrons": {"mean": 0.46, "sites": 1}, "bonds_of_the_added_Si": {"In": {"mean_number": 3.0, "mean_length_angstrom": 2.74}, "Zn": {"mean_number": 1.0, "mean_length_angstrom": 2.29}}, "formation_energy_in_r2scan_ev": {"mean": 7.97, "sites": 1}}, {"charge": "−2", "sites_by_where_its_carriers_lie": {"some spread over the cell": 4, "on or beside the defect": 1, "some trapped elsewhere in the film": 1}, "sites_where_it_is_the_lowest_of_the_charges_tried_somewhere_in_the_gap": 0, "sites_where_the_lowest_charge_is_unknown_as_one_has_no_energy": 2, "sites_by_unpaired_electrons": {"0": 2}, "sites_with_a_new_bond_between_anions": {"O–Si": 1}, "the_guests_spin_and_bonds_are_of": "the 1 of these sites with no carrier elsewhere", "bonds_of_the_added_Si": {"In": {"mean_number": 3.0, "mean_length_angstrom": 2.65}, "Zn": {"mean_number": 1.0, "mean_length_angstrom": 2.28}}, "formation_energy_in_r2scan_ev": {"mean": 9.9, "sites": 1}}], "film": {"cells": 6, "atoms_in_a_cell": {"Ga": 15, "In": 15, "O": 60, "Zn": 15}, "atoms_of_all_its_cells_by_number_of_bonds_in_r2scan": {"Ga": {"4": 48, "5": 37, "6": 5}, "In": {"5": 43, "6": 47}, "O": {"2": 1, "3": 147, "4": 210, "5": 2}, "Zn": {"3": 1, "4": 60, "5": 28, "6": 1}}, "density_in_r2scan_rvv10_g_per_cm3": 6.09, "static_dielectric_constant_in_r2scan": 12.78, "electronic_dielectric_constant_in_r2scan": 4.14, "gap_in_hse06_ev": 2.69, "gap_in_r2scan_ev": 1.5, "cells_found_to_trap_one_hole_stably_with_nothing_added_in_hse06": "6 of 6", "level_of_that_hole_above_valence_edge_in_hse06_ev": {"mean": 0.62, "standard_deviation": 0.11, "sites": 6}, "cells_found_to_trap_one_electron_stably_with_nothing_added_in_hse06": "0 of 6"}, "run_times": ["a batch of r²SCAN relaxations in our DFT code, 208 runs (105 atoms): 16 to 856 s each on 16 vCPUs (AMD EPYC).", "a batch of r²SCAN single points in our DFT code, 6 runs (105 atoms): 10 to 14 s each on 16 vCPUs (AMD EPYC).", "a batch of HSE06 relaxations in our DFT code, 66 runs (2 to 105 atoms): 22 to 1,226 s each on 16 vCPUs (AMD EPYC).", "a batch of HSE06 single points in our DFT code, 7 runs (105 atoms): 35 to 607 s each on 16 vCPUs (AMD EPYC).", "a further r²SCAN relaxation in our DFT code, 5 runs (105 atoms): 214 to 404 s each on 4 vCPUs (Intel Xeon).", "a further r²SCAN relaxation in our DFT code, 4 runs (105 atoms): 123 to 250 s each on 5 vCPUs (Intel Xeon).", "a further r²SCAN relaxation in our DFT code, 2 runs (105 atoms): 139 to 170 s each on 6 vCPUs (Intel Xeon).", "a further r²SCAN relaxation in our DFT code, 2 runs (105 atoms): 150 to 161 s each on 8 vCPUs (Intel Xeon).", "a further HSE06 relaxation in our DFT code, 10 runs (105 atoms): 471 to 1,225 s each on 8 vCPUs (Intel Xeon).", "a further HSE06 single point in our DFT code, 3 runs (105 atoms): 179 to 359 s each on 8 vCPUs (Intel Xeon).", "a further HSE06 relaxation in our DFT code (105 atoms): 318 s on 16 vCPUs (Intel Xeon)."]}